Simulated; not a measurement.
{"formula": "Sr4BiI5", "space_group": "C2/m", "property": "point defect", "of": {"defect": "interstitial Sr"}, "method": {"name": "HSE06 supercell at one k-point, with the atoms held where r²SCAN+rVV10 left them after a search in PBEsol, and corrected for its size", "program": "VASP 6.6.1, with our DFT code for the band gap and the permittivities, and pydefect 0.10.1 for the correction"}, "notes": ["Charges from +2 to −4 were calculated, in a supercell of 50 atoms whose images lie 12.5 Å apart. There, at one mean-value k-point, away from Γ, VASP relaxed 18 defect structures with PBEsol, and then, with r²SCAN+rVV10, the best at each charge that the defect held. A relaxation stops, often at its first step in the second functional, once it is predicted to gain under 4 meV more in the first or 8 meV in the second, and that gain is counted. One that runs out of steps may have up to 50 meV left. The size correction (after Kumagai and Oba) uses a static permittivity of 6.2 to 8.0 by axis.", "Only its likeliest places were calculated, so a lower one may have been missed. Only the nearest neighbours are listed, so longer bonds may be left out.", "The remaining notes are on the crystal's structure and ground state.", "Without spin–orbit coupling, the gap in r²SCAN+rVV10 of a compound of Pb, Bi or Po can be far wider than the real one, as it is in PbTe and Bi₂Te₃.", "With spin–orbit coupling a gap in r²SCAN+rVV10 is usually too narrow, so it needn't be nearer the real one than the gap without."], "caution": "Some of these results are doubtful; see the notes after them.", "values": {"host_band_gap_eV": 1.99, "stable_charges": [2, 1, 0], "further_charges_may_be_stable": true, "transition_levels": [{"charges": "+2/+1", "above_valence_band_eV": 1.38, "below_conduction_band_eV": 0.6}, {"charges": "+1/0", "above_valence_band_eV": null, "below_conduction_band_eV": null}]}, "structure": {"cell": {"a": 20.584, "b": 4.78, "c": 9.294, "beta": 106.03}, "sites": [["Sr", "4i", 0.1651, 0, 0.1063], ["Sr", "4i", 0.4955, 0, 0.7559], ["Bi", "2a", 0, 0, 0], ["I", "2c", 0, 0, 0.5], ["I", "4i", 0.3322, 0, 0.1509], ["I", "4i", 0.3278, 0, 0.6485]], "relaxed_in": "r²SCAN+rVV10", "starting_structure": "a calculated one from the Open Quantum Materials Database"}, "ground_state": {"method": "r²SCAN+rVV10", "program": "our DFT code", "energy_above_hull_meV_per_atom": 7, "magnetic_order": "none"}, "repeats": [{"of": "the study of a defect in HSE06", "report": ["Where the record gives no value, any figure that this repeat has for it isn't a value either.", "Our DFT code repeated one HSE06 run for each charge that counts, on the structure that was picked from VASP's runs, with its own PAW files. Counting from the valence-band top, it has (+2/+1) at 1.40 eV (1.38 eV); (+1/0) not settled (not settled). VASP's values are in brackets. The gap, the step from the supercell's k-point to the true valence-band top and the permittivity weren't repeated. Our DFT code's orbitals weren't examined, so VASP's runs decide which states count."], "run_times": {"this_calculation": ["Our DFT code, HSE06 single point, 3 runs (1 k-point): from 3.1 min (50 atoms) to 6.5 min (51 atoms, spin-polarised, charged cell) on 16 vCPUs (Intel Xeon), summing to 13 min.", "pydefect, finite-size charge corrections, 2 runs: 2 s each on 4 vCPUs (Intel Xeon).", "Our DFT code, r²SCAN+rVV10 single point with band energies (10 atoms, 48 k-points, bands at 26 k-points): 10 s on 16 vCPUs (Intel Xeon).", "Together these used 3.6 vCPU-hours."]}}], "notes_on_the_results": {"notes": ["VASP then ran HSE06 on three of the defect's structures and on the perfect cell, with the atoms held. Those are the states that were stable in r²SCAN or might become so, and the hybrid hasn't tested any other charge. The valence-band top is the perfect cell's highest level, moved by r²SCAN's step from its k-point to the true top, and the gap of 2.0 eV is HSE06's by our DFT code. These values leave out spin–orbit coupling, which narrows the ground state's gap by 0.28 eV.", "As the Fermi level rises through the gap, the defect's charge goes from +2 to +1, then 0. (+2/+1) lies 1.38 eV above the valence-band top and 0.60 eV below the conduction-band bottom. (+1/0) isn't settled: at a charge of 0, a further electron may well be held like the one before it, but this method can't show by how much. It isn't known whether the defect can turn negative.", "Counting from the valence-band top, the study from r²SCAN+rVV10's energies, in the same gap, has (+2/+1) at 1.17 eV; (+1/0) not settled. That study's energy at a charge of +1 isn't plain r²SCAN's, whose self-interaction tends to spread a carrier. The trapped electron's energy is taken from its orbital, as calculated in the same structure without that carrier. Not all of that study's levels are settled.", "At a charge of +2, it has 6 I at 3.24 to 3.34 Å. At a charge of +1, with one unpaired electron and 60% of the atoms' spin on three Sr, it has 6 I at 3.23 to 3.36 Å.", "With self-interaction taken out, the study in r²SCAN traps an electron 0.81 eV from the conduction-band bottom, at a charge of +1. Methods can differ by half an eV or more on such a carrier, even on one structure."], "on_the_method": {"known_error": "This sort of defect wasn't checked systematically, but donors' levels deeper than 0.1 eV were 0.3 eV from measured ones on average, and anion vacancies' 0.5 eV."}}, "run_times": {"this_property": ["Our DFT code, r²SCAN single point, 2 runs (10 atoms): 7 s (24 k-points) and 32 s (96 k-points) on 4 vCPUs.", "Our DFT code, r²SCAN single point with band energies (10 atoms, 24 k-points, bands at 74 k-points): 14 s on 16 vCPUs (Intel Xeon).", "Our DFT code, r²SCAN single point with band energies, 2 runs (10 atoms): 13 s (48 k-points, bands at 4 k-points) and 30 s (24 k-points, bands at 37 k-points) on 4 vCPUs (Intel Xeon).", "Our DFT code, HSE06 single point with band energies (10 atoms, 30 k-points, bands at 2 k-points): 2.5 min on 16 vCPUs (Intel Xeon).", "Our DFT code, r²SCAN DFPT Γ-point phonons, permittivity and Born charges with their ground state (10 atoms, 36 k-points, further k-points of its own for the field's response): 2.2 min on 16 vCPUs (Intel Xeon).", "pydefect, finite-size charge corrections, 33 runs: 2 to 6 s each on 4 vCPUs, summing to 85 s.", "Its runs, timed or not, include those on the perfect crystal, and the semilocal search for the defect's structures."]}}